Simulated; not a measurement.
{"material": "amorphous B₅₁Mg₂₆Si₁₃Ca₁₀ oxide", "family": "silicate glasses and oxynitrides", "design": {"base": "B", "second": "Si", "second_percent": 13, "third": "Mg", "third_percent": 26, "fourth": "Ca", "fourth_percent": 10, "nitrogen": 0}, "nominal_atomic_percent": {"B": 21.38, "Ca": 4.19, "Mg": 10.9, "O": 58.07, "Si": 5.45}, "method": "One cell of this glass, which learned potentials quenched from the melt and DFT then relaxed. One cell's values scatter about the glass's. Springs kept the hot anions from pairing. So fast a quench leaves more disorder than a real glass has, and the composition may really crystallise or unmix. VASP then calculated the cells in r²SCAN+rVV10 at one k-point, without spin. A learned potential proposes how the ions follow a strain or a field, and directions in which it slides are pinned. That can leave one cell's modulus a fifth too high. The moduli are Voigt's averages, an upper bound. Neighbours are counted within 1.32 times the cation's usual distance to its three nearest anions, and their means are over the cations. The mean bond length averages each kind of bond's median. The formation energy is from the elements' crystals and molecules, with no correction. The electrons' responses are plain r²SCAN's. The spectrum is of independent electrons on a finer mesh, with the empty bands raised by HSE06's shift. Tauc's line is fitted where α is 30,000 to 200,000 per cm, and no gap is given where it ends well below the cells' lowest transitions. The index is at 633 nm, from ε∞ in a finite field, with that spectrum's dispersion.", "check_against_measurements": {"summary": "Against measurements on dense films and bulk glasses of oxides and oxynitrides, this method's mean error, and its root-mean-square error in a change, were: density 1% low and 5% (45 cases); Young's modulus 18% low and 21% (29 cases); index 1% high and 3% (34 cases); dielectric constant κ 3% low and 37% (76 cases); Tauc gap 13% low and 23% (31 cases, and 1 with no value). Over amorphous materials of all sorts, they were 1% high and 2% for 50 bond lengths, and 1% high and 13% for 53 coordination numbers. No formation energy or thermal conductivity was compared.", "properties": {"density": {"bar": "met", "least_change_taken_as_resolved": "12%"}, "Young's modulus": {"bar": "missed, with an error in a change of 21% (23% among films), against a bar of 11% and 64% for predicting no change", "least_change_taken_as_resolved": "26%"}, "refractive index": {"bar": "missed, with an error in a change of 4.1% among films, against a bar of 3.5% and 19% for predicting no change", "least_change_taken_as_resolved": "7%"}, "dielectric constant κ": {"bar": "missed, with an error in a change of 37% (45% among films), against a bar of 15% and 90% for predicting no change", "least_change_taken_as_resolved": "57%"}, "Tauc gap": {"bar": "missed, with an error in a change of 23%, against a bar of 9% and 39% for predicting no change", "least_change_taken_as_resolved": "26%"}, "mean bond length": {"bar": "missed, with an error in a change of 2.7% among films, against a bar of 2% and 22% for predicting no change", "least_change_taken_as_resolved": "4%"}, "mean coordination number": {"bar": "missed, with an error in a change of 13% (15% among films), against a bar of 10% and 69% for predicting no change", "least_change_taken_as_resolved": "17%"}}}, "atoms_in_the_cell": {"B": 20, "Ca": 5, "Mg": 11, "O": 56, "Si": 5}, "density_g_per_cm3": 2.548, "youngs_modulus_gpa": 70.608, "mean_coordination": 4.195, "mean_bond_length_angstrom": 1.816, "formation_energy_ev_per_atom": -2.844, "static_dielectric_constant": 6.199, "refractive_index": 1.579, "tauc_gap_ev": 6.587, "bulk_modulus_gpa": 61.155, "shear_modulus_gpa": 27.0, "electronic_dielectric_constant": 2.461, "hse06_gap_between_levels_at_gamma_ev": 6.019, "failures": [], "structure_from_the_learned_potential": {"cubic_cell_side_angstrom": 10.406, "positions_angstrom": {"B": [[2.636, 9.243, 9.594], [3.073, 1.417, 2.434], [9.073, 0.226, 10.213], [7.099, 8.123, 8.347], [0.872, 7.446, 9.577], [6.082, 10.154, 7.485], [7.818, 5.384, 0.997], [6.271, 4.022, 6.031], [2.002, 2.864, 0.699], [6.28, 1.599, 6.347], [8.396, 2.775, 5.996], [3.565, 7.159, 1.987], [6.328, 10.238, 1.954], [5.51, 1.974, 2.482], [6.882, 3.561, 9.859], [2.472, 1.971, 6.972], [8.154, 7.113, 4.689], [10.239, 5.814, 4.767], [6.595, 10.097, 9.829], [5.386, 5.243, 3.945]], "Ca": [[9.204, 9.544, 2.981], [4.081, 3.952, 8.034], [4.587, 4.405, 1.053], [7.665, 5.438, 8.042], [0.64, 5.656, 1.744]], "Mg": [[7.498, 3.969, 3.212], [6.341, 7.369, 2.521], [8.943, 8.768, 6.786], [8.843, 1.742, 8.299], [2.645, 6.764, 4.742], [5.331, 6.716, 6.142], [5.1, 7.445, 9.796], [1.001, 0.043, 0.677], [9.492, 2.866, 0.723], [4.255, 1.376, 9.608], [8.661, 7.899, 10.381]], "O": [[8.877, 5.904, 4.418], [5.719, 4.97, 6.899], [6.175, 4.313, 4.61], [7.808, 6.708, 1.255], [3.337, 7.009, 6.61], [9.581, 1.707, 2.358], [5.668, 0.097, 8.743], [6.883, 4.92, 0.009], [4.342, 5.85, 4.527], [7.056, 9.177, 2.325], [7.68, 1.588, 6.559], [1.412, 6.84, 8.468], [5.624, 0.402, 6.394], [5.839, 5.45, 2.673], [1.357, 8.74, 9.87], [0.127, 5.118, 5.958], [8.14, 3.184, 9.481], [10.364, 6.892, 10.367], [8.672, 4.514, 1.619], [1.707, 9.172, 4.883], [0.044, 9.874, 6.991], [5.596, 2.728, 6.21], [5.998, 0.158, 0.634], [6.347, 2.894, 2.042], [5.88, 0.72, 2.906], [0.899, 3.635, 0.727], [6.802, 7.119, 4.661], [6.104, 7.185, 8.042], [9.35, 9.617, 0.629], [1.988, 1.729, 1.641], [3.142, 7.987, 3.134], [8.922, 8.211, 4.937], [10.249, 0.563, 4.587], [3.852, 5.959, 9.087], [5.675, 3.054, 9.578], [3.508, 8.457, 8.863], [8.53, 2.659, 4.53], [3.103, 0.28, 3.172], [9.747, 2.708, 6.687], [10.022, 1.196, 9.95], [1.955, 3.318, 6.785], [8.459, 7.604, 8.348], [1.96, 1.058, 6.101], [2.879, 6.041, 1.734], [4.129, 2.305, 2.453], [7.898, 0.369, 9.503], [0.843, 6.258, 4.018], [7.722, 3.944, 6.368], [0.987, 9.349, 2.315], [4.679, 7.578, 1.32], [6.795, 8.65, 9.755], [0.65, 3.06, 4.399], [7.072, 9.225, 7.345], [3.388, 1.79, 7.879], [2.894, 0.006, 10.154], [3.102, 3.001, 10.351]], "Si": [[9.9, 2.005, 3.876], [2.212, 9.33, 3.314], [0.567, 3.56, 5.97], [3.011, 6.991, 8.172], [0.882, 10.332, 5.737]]}}, "structure_relaxed_by_dft": {"cubic_cell_side_angstrom": 10.389, "positions_angstrom": {"B": [[2.635, 9.234, 9.587], [3.066, 1.421, 2.434], [9.058, 0.236, 10.195], [7.087, 8.104, 8.335], [0.863, 7.437, 9.583], [6.056, 10.123, 7.466], [7.81, 5.383, 1.002], [6.259, 4.011, 6.013], [2.002, 2.86, 0.69], [6.26, 1.583, 6.319], [8.383, 2.759, 5.977], [3.55, 7.144, 1.979], [6.318, 10.233, 1.964], [5.502, 1.992, 2.479], [6.877, 3.559, 9.835], [2.485, 1.961, 6.96], [8.134, 7.1, 4.685], [10.219, 5.809, 4.757], [6.583, 10.092, 9.813], [5.376, 5.239, 3.932]], "Ca": [[9.186, 9.529, 2.985], [4.073, 3.944, 8.014], [4.582, 4.423, 1.018], [7.661, 5.423, 8.02], [0.641, 5.628, 1.74]], "Mg": [[7.496, 3.961, 3.204], [6.323, 7.366, 2.519], [8.925, 8.759, 6.781], [8.842, 1.734, 8.268], [2.631, 6.745, 4.739], [5.314, 6.708, 6.139], [5.104, 7.429, 9.789], [0.992, 0.05, 0.678], [9.476, 2.865, 0.711], [4.255, 1.383, 9.597], [8.638, 7.895, 10.373]], "O": [[8.855, 5.89, 4.411], [5.711, 4.962, 6.884], [6.167, 4.303, 4.592], [7.798, 6.707, 1.27], [3.318, 6.966, 6.613], [9.573, 1.696, 2.34], [5.652, 0.099, 8.726], [6.877, 4.925, 0.005], [4.333, 5.85, 4.518], [7.041, 9.165, 2.334], [7.666, 1.569, 6.535], [1.409, 6.807, 8.486], [5.598, 0.387, 6.371], [5.829, 5.448, 2.656], [1.348, 8.736, 9.856], [0.136, 5.119, 5.952], [8.137, 3.183, 9.453], [10.337, 6.893, 10.384], [8.664, 4.503, 1.617], [1.71, 9.152, 4.887], [0.038, 9.869, 6.997], [5.581, 2.718, 6.186], [5.992, 0.175, 0.639], [6.346, 2.901, 2.022], [5.872, 0.737, 2.912], [0.897, 3.632, 0.711], [6.779, 7.112, 4.664], [6.092, 7.161, 8.035], [9.329, 9.611, 0.637], [1.98, 1.726, 1.637], [3.13, 7.967, 3.128], [8.911, 8.197, 4.936], [10.238, 0.562, 4.583], [3.859, 5.937, 9.099], [5.667, 3.058, 9.549], [3.5, 8.43, 8.859], [8.518, 2.653, 4.509], [3.102, 0.283, 3.175], [9.742, 2.695, 6.668], [10.014, 1.202, 9.924], [1.964, 3.315, 6.772], [8.453, 7.585, 8.337], [1.969, 1.052, 6.087], [2.87, 6.023, 1.723], [4.118, 2.317, 2.448], [7.884, 0.377, 9.477], [0.837, 6.252, 4.0], [7.712, 3.928, 6.358], [0.985, 9.342, 2.315], [4.669, 7.568, 1.316], [6.785, 8.639, 9.743], [0.654, 3.063, 4.382], [7.054, 9.199, 7.329], [3.401, 1.781, 7.872], [2.902, 0.011, 10.154], [3.11, 2.994, 10.332]], "Si": [[9.893, 1.999, 3.86], [2.211, 9.314, 3.317], [0.575, 3.56, 5.959], [3.004, 6.958, 8.18], [0.885, 10.314, 5.738]]}}, "run_times": ["melt and quench on the learned potential PET-MAD-S 1.6 (with VASP's single points, to correct its pressure), 6 runs (97 to 103 atoms): 6,260 to 6,596 s each on 4 vCPUs (AMD EPYC).", "r²SCAN+rVV10 relaxation in VASP, 6 runs (97 to 103 atoms): 326 to 1,444 s each on 16 vCPUs (AMD EPYC).", "r²SCAN response to a field in VASP, 4 runs (97 to 103 atoms): 1,024 to 1,287 s each on 16 vCPUs (AMD EPYC).", "r²SCAN+rVV10 force constants in VASP, 4 runs (97 to 103 atoms): 384 to 734 s each on 16 vCPUs (AMD EPYC, Intel Xeon).", "r²SCAN+rVV10 elastic constants in VASP, 6 runs (97 to 103 atoms): 910 to 1,057 s each on 16 vCPUs (AMD EPYC).", "HSE06 levels in VASP, 4 runs (97 to 103 atoms): 72 to 150 s each on 16 vCPUs (AMD EPYC).", "r²SCAN optical spectrum in VASP, 4 runs (97 to 103 atoms): 528 to 670 s each on 16 vCPUs (AMD EPYC).", "r²SCAN response to a field in VASP (again, by damped steps, as the Born charges had missed their sum rule) (100 atoms): 1,325 s on 16 vCPUs (AMD EPYC)."]}